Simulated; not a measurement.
{"formula": "Cr5SnSe8", "space_group": "Cm", "property": "phonon spectrum", "method": {"name": "harmonic phonons by finite displacements in r²SCAN", "program": "The DFT code for the forces and phonopy 4.13 for the interpolation, with our own scripts for the force constants and sums", "known_error": "In our tests on crystals that r²SCAN makes magnetic metals, the highest optical frequency at Γ, without any longitudinal shift, was typically 4% from the measured one and at worst 19% (12 crystals), but it gave a stable ferromagnet (hcp Co) a large imaginary mode in two programs."}, "notes": ["The force constants are from frozen waves at 6 distinct wavevectors, on a superlattice that is at least 7 Å across. The softest waves were calculated again with more k-points.", "The electrons are smeared by 0.15 eV, which weakens any anomaly that comes from the Fermi surface.", "On a superlattice under 10 Å across the displacements may be off by 5% or more, since it has few of the long waves on which they rest.", "The sums over the modes are given whether or not the crystal survives to each temperature, and leave out anharmonicity, thermal expansion, the electrons' part and the spins' part.", "The k-points can move a metal's low modes far: in our tests a denser mesh raised one by half in one metal, and made a large imaginary one real in another.", "An instability that the Fermi surface causes between the calculated wavevectors could be missed, as could a weak one to a uniform strain.", "The Debye temperature is that of a Debye spectrum with the same mean frequency, and can lie far from the usual one, which rests on the sound waves.", "The dispersion's lines are in the reciprocal axes of the conventional cell, and run from Γ up to the wave that doubles the primitive cell. A point with * is interpolated, which is least sure for the lowest branches, and can make a real mode imaginary. On a superlattice under 10 Å across, a low mode with * can be off by half or more, as one was in our test of HfVGe.", "Wavevectors q are in the reciprocal axes of the conventional cell.", "The values leave out spin–orbit coupling.", "The remaining notes are on the crystal's structure and ground state.", "Without a U, r²SCAN can turn an insulating sulfide or selenide with moments into a metal, as r²SCAN did GaV₄S₈ in our tests, though most such metals had no gap in HSE06 either.", "r²SCAN can give a metal moments that are too large, or that the real one lacks, and can choose the wrong order.", "r²SCAN's large moments on Cr made several metals' volumes over 5% too large in our tests."], "structure": {"cell": {"a": 19.236, "b": 3.659, "c": 9.041, "beta": 104.85}, "sites": [["Cr", "2a", 0, 0, 0], ["Cr", "2a", 0.0482, 0, 0.3552], ["Cr", "2a", 0.34, 0, 0.0272], ["Cr", "2a", 0.639, 0, 0.6993], ["Cr", "2a", 0.6864, 0, 0.0591], ["Sn", "2a", 0.8901, 0, 0.4828], ["Se", "2a", 0.1068, 0, 0.8807], ["Se", "2a", 0.1685, 0, 0.5385], ["Se", "2a", 0.2598, 0, 0.2117], ["Se", "2a", 0.425, 0, 0.8504], ["Se", "2a", 0.5102, 0, 0.5246], ["Se", "2a", 0.5802, 0, 0.1856], ["Se", "2a", 0.7656, 0, 0.8765], ["Se", "2a", 0.9148, 0, 0.1857]], "relaxed_in": "r²SCAN", "starting_structure": "a calculated one from the Alexandria database"}, "values": {"has_imaginary_modes": false, "highest_frequency_cm-1": 285, "optical_frequencies_at_gamma_cm-1": [26, 42, 69, 70, 76, 80, 81, 101, 102, 104, 106, 120, 127, 130, 131, 140, 143, 148, 155, 160, 161, 168, 174, 186, 207, 215, 216, 225, 226, 229, 230, 232, 238, 256, 258, 270, 274, 280, 285], "frequencies_at_zone_boundary_cm-1": {"q = (1/2, 1/2, 0)": [13, 37, 61, 95, 99, 101, 103, 108, 112, 114, 119, 124, 127, 129, 131, 138, 139, 142, 148, 149, 154, 159, 163, 171, 173, 174, 186, 211, 215, 220, 222, 224, 228, 229, 235, 237, 242, 248, 252, 258, 267, 283], "q = (1, 0, 1/2)": [16, 19, 42, 50, 56, 62, 62, 70, 73, 76, 95, 98, 109, 112, 117, 128, 130, 139, 143, 145, 146, 148, 155, 159, 162, 180, 184, 206, 214, 219, 225, 226, 230, 231, 236, 246, 251, 261, 270, 274, 278, 281], "q = (0, 0, 1/2)": [18, 26, 36, 42, 48, 62, 63, 68, 80, 88, 91, 99, 106, 108, 120, 125, 130, 137, 141, 142, 146, 150, 160, 162, 163, 178, 194, 206, 214, 216, 218, 225, 229, 231, 236, 245, 254, 258, 267, 274, 280, 285], "q = (1/2, 1/2, 1/2)": [19, 37, 61, 94, 100, 102, 104, 108, 112, 113, 120, 123, 124, 129, 131, 133, 136, 144, 147, 151, 157, 159, 162, 170, 174, 180, 183, 211, 217, 220, 222, 222, 227, 230, 235, 237, 245, 249, 255, 260, 261, 283], "q = (1, 0, 0)": [21, 26, 37, 46, 49, 50, 62, 76, 78, 89, 94, 101, 101, 112, 112, 121, 131, 136, 142, 143, 146, 152, 154, 159, 168, 178, 196, 207, 215, 218, 223, 225, 230, 231, 236, 238, 253, 265, 268, 274, 280, 282]}, "dispersion_cm-1": {"(ζ, 0, 0)": {"ζ = 0": [0, 0, 0, 26, 42, 69, 70, 76, 80, 81, 101, 102, 104, 106, 120, 127, 130, 131, 140, 143, 148, 155, 160, 161, 168, 174, 186, 207, 215, 216, 225, 226, 229, 230, 232, 238, 256, 258, 270, 274, 280, 285], "ζ = 1/2*": [17, 18, 30, 31, 42, 63, 63, 76, 80, 87, 100, 101, 103, 109, 115, 124, 130, 134, 141, 143, 147, 153, 156, 159, 167, 178, 191, 207, 215, 217, 224, 225, 230, 231, 234, 238, 254, 262, 269, 274, 280, 284], "ζ = 1": [21, 26, 37, 46, 49, 50, 62, 76, 78, 89, 94, 101, 101, 112, 112, 121, 131, 136, 142, 143, 146, 152, 154, 159, 168, 178, 196, 207, 215, 218, 223, 225, 230, 231, 236, 238, 253, 265, 268, 274, 280, 282]}, "(0, ζ, 0)": {"ζ = 0": [0, 0, 0, 26, 42, 69, 70, 76, 80, 81, 101, 102, 104, 106, 120, 127, 130, 131, 140, 143, 148, 155, 160, 161, 168, 174, 186, 207, 215, 216, 225, 226, 229, 230, 232, 238, 256, 258, 270, 274, 280, 285], "ζ = 1/2*": [13, 37, 61, 95, 100, 100, 103, 108, 111, 115, 117, 124, 126, 129, 133, 136, 139, 144, 147, 149, 155, 159, 163, 167, 173, 177, 185, 211, 215, 220, 222, 224, 227, 229, 235, 237, 243, 248, 252, 258, 267, 283], "ζ = 1": [21, 26, 37, 46, 49, 50, 62, 76, 78, 89, 94, 101, 101, 112, 112, 121, 131, 136, 142, 143, 146, 152, 154, 159, 168, 178, 196, 207, 215, 218, 223, 225, 230, 231, 236, 238, 253, 265, 268, 274, 280, 282]}, "(0, 0, ζ)": {"ζ = 0": [0, 0, 0, 26, 42, 69, 70, 76, 80, 81, 101, 102, 104, 106, 120, 127, 130, 131, 140, 143, 148, 155, 160, 161, 168, 174, 186, 207, 215, 216, 225, 226, 229, 230, 232, 238, 256, 258, 270, 274, 280, 285], "ζ = 1/4*": [15, 18, 28, 29, 44, 64, 66, 76, 80, 83, 95, 101, 107, 108, 121, 125, 130, 133, 141, 145, 148, 151, 160, 161, 166, 176, 190, 206, 214, 217, 221, 225, 229, 231, 235, 241, 256, 257, 269, 274, 280, 285], "ζ = 1/2": [18, 26, 36, 42, 48, 62, 63, 68, 80, 88, 91, 99, 106, 108, 120, 125, 130, 137, 141, 142, 146, 150, 160, 162, 163, 178, 194, 206, 214, 216, 218, 225, 229, 231, 236, 245, 254, 258, 267, 274, 280, 285]}}, "density_of_states": {"bin_width_cm-1": 20, "percent_of_modes": [1, 4, 2, 5, 7, 11, 11, 13, 8, 2, 6, 14, 8, 6, 2]}, "mean_frequency_cm-1": 161, "mean_frequency_by_element_cm-1": {"Cr": 207, "Sn": 49, "Se": 146}, "debye_temperature_of_the_mean_frequency_K": 308, "widest_gap_cm-1": 10, "branch_groups": [{"branches": 27, "range_cm-1": [0, 196], "kinetic_energy_percent": {"Se": 74, "Cr": 15, "Sn": 11}}, {"branches": 15, "range_cm-1": [206, 285], "kinetic_energy_percent": {"Cr": 73, "Se": 27}}], "zero_point_energy_meV_per_atom": 29.9, "vibrational_free_energy_meV_per_atom": {"50 K": 29, "100 K": 25, "200 K": 4, "298 K": -28, "600 K": -167, "1000 K": -412}, "vibrational_entropy_J_per_K_mol_atoms": {"50 K": 4.5, "100 K": 12.7, "200 K": 26.2, "298 K": 35.3, "600 K": 52.2, "1000 K": 64.9}, "isochoric_heat_capacity_J_per_K_mol_atoms": {"50 K": 7.6, "100 K": 16.1, "200 K": 22.0, "298 K": 23.5, "600 K": 24.6, "1000 K": 24.8}, "isochoric_specific_heat_at_298_K_J_per_g_K": 0.326, "mean_on_site_force_constant_N_per_m": {"Cr": 143, "Sn": 25, "Se": 112}, "rms_displacement_along_one_axis_at_298_K_Å": {"Cr": 0.092, "Sn": 0.255, "Se": 0.096}, "rms_displacement_along_one_axis_at_0_K_Å": {"Cr": 0.044, "Sn": 0.064, "Se": 0.042}, "rms_displacement_by_axis_at_298_K_Å": {"Cr": {"a": 0.095, "b": 0.088, "c": 0.093}, "Sn": {"a": 0.187, "b": 0.275, "c": 0.252}, "Se": {"a": 0.098, "b": 0.092, "c": 0.098}}}, "ground_state": {"method": "r²SCAN", "program": "dft", "energy_above_hull_meV_per_atom": 45, "magnetic_order": "ferromagnetic"}, "notes_on_the_results": {"notes": ["The zone's boundary is listed only where a wave doubles the cell. The softest mode there has 96% of its kinetic energy on Sn. Sn moves furthest.", "The forces are those of its calculated ferromagnetic order at 0 K."]}, "run_times": {"this_property": ["r²SCAN single point, 366 runs (spin-polarised): from 36 s (14 atoms, 144 k-points) to 19 min (28 atoms, 192 k-points) on 16 vCPUs, summing to 30 h.", "phonopy, phonon spectrum and thermal properties from given force constants (14 atoms): 2 s on 4 vCPUs (AMD EPYC).", "phonopy, phonon density of states from given force constants (14 atoms): 2 s on 4 vCPUs (AMD EPYC).", "phonopy, phonon dispersion from given force constants (14 atoms): 2 s on 4 vCPUs (AMD EPYC).", "Together these used 479 vCPU-hours."]}}